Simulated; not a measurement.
{"formula": "MgSnP2", "space_group": "I-42d", "property": "point defect", "of": {"defect": "Sn on P's site"}, "method": {"name": "HSE06 supercell at one k-point, with the atoms held where r²SCAN left them after a search in PBEsol, and corrected for its size", "program": "VASP 6.6.1, with our DFT code for the band gap and the permittivities, and pydefect 0.10.1 for the correction", "known_error": "This sort of defect wasn't checked systematically, but donors' levels deeper than 0.1 eV were 0.3 eV from measured ones on average, and anion vacancies' 0.5 eV."}, "notes": ["Charges from +3 to −1 were calculated, in a supercell of 48 atoms whose images lie 11.0 Å apart. There, at one mean-value k-point, away from Γ, VASP relaxed 18 defect structures with PBEsol, and then, with r²SCAN, the best at each charge that the defect held. A relaxation stops, often at its first step in the second functional, once it is predicted to gain under 4 meV more in the first or 8 meV in the second, and that gain is counted. One that runs out of steps may have up to 50 meV left. The size correction (after Kumagai and Oba) uses a static permittivity of 10.4 to 11.1 by axis.", "Only the nearest neighbours are listed, so longer bonds may be left out.", "The remaining notes are on the crystal's structure and ground state.", "The gap in r²SCAN is typically 20 to 30% too narrow, by our tests."], "caution": "Some of these results are doubtful; see the notes after them.", "values": {"host_band_gap_eV": 2.09, "stable_charges": [3, 1, 0, -1], "transition_levels": [{"charges": "+3/+1", "above_valence_band_eV": 0.0, "below_conduction_band_eV": 2.09}, {"charges": "+1/0", "above_valence_band_eV": 0.48, "below_conduction_band_eV": 1.62}, {"charges": "0/-1", "above_valence_band_eV": 1.29, "below_conduction_band_eV": 0.81}]}, "structure": {"cell": {"a": 5.901, "c": 11.496}, "sites": [["Mg", "4a", 0, 0, 0], ["Sn", "4b", 0, 0, 0.5], ["P", "8d", 0.2537, 0.25, 0.125]], "relaxed_in": "r²SCAN", "starting_structure": "a calculated one from the Materials Project"}, "ground_state": {"method": "r²SCAN", "program": "our DFT code", "energy_above_hull_meV_per_atom": 0, "magnetic_order": "none"}, "notes_on_the_results": {"notes": ["VASP then ran HSE06 on five of the defect's structures and on the perfect cell, with the atoms held. Those are the states that were stable in r²SCAN or might become so, and the hybrid hasn't tested any other charge. The valence-band top is the perfect cell's highest level, moved by r²SCAN's step from its k-point to the true top, and the gap of 2.1 eV is HSE06's by our DFT code. These values leave out spin–orbit coupling, which hardly changes the ground state's gap.", "As the Fermi level rises through the gap, the defect's charge goes from +3 to +1, then 0, then −1. (+3/+1) lies 0.00 eV above the valence-band top and 2.09 eV below the conduction-band bottom. It takes more than one electron at once (negative U), and there the charge +2 lies 0.16 eV higher. (+1/0) lies 0.48 eV above the valence-band top and 1.62 eV below the conduction-band bottom. (0/−1) lies 1.29 eV above the valence-band top and 0.81 eV below the conduction-band bottom.", "Counting from the valence-band top, the study from r²SCAN's energies, in the same gap, has (+3/+1) at 0.01 eV; (+1/0) at 0.44 eV; (0/−1) at 1.28 eV.", "At a charge of −1, it has 2 Mg at 2.71 Å and 2 Sn at 2.72 Å, where P had 2 Sn at 2.52 Å and 2 Mg at 2.55 Å, and lies 0.3 Å off the site. At a charge of 0, with one unpaired electron and 62% of the atoms' spin on one Sn, it has 2 Sn at 2.77 Å and 2 Mg at 2.78 to 2.86 Å, where P had 2 Sn at 2.52 Å and 2 Mg at 2.55 Å, and lies 0.3 Å off the site. At a charge of +1, it has 2 Mg at 2.77 to 3.33 Å and 2 Sn at 2.77 to 2.80 Å, where P had 2 Sn at 2.52 Å and 2 Mg at 2.55 Å, and lies 0.5 Å off the site. At a charge of +3, it has 2 P at 2.75 to 2.91 Å, 2 Sn at 2.94 to 3.21 Å and 1 Mg at 3.17 Å, where P had 2 Sn at 2.52 Å and 2 Mg at 2.55 Å (of which 1 Mg is now 3.89 Å away), and lies 1.3 Å off the site, and one Mg atom has moved 1.8 Å away from the defect's site.", "That near the valence-band top, and at so high a charge, (+3/+1) may not lie in the gap at all, given the error of the correction for the cell's size.", "In r²SCAN another spin lay about as low at a charge of +3 and +1. The hybrid wasn't run with that spin, so such a charge may be more stable than it seems here."]}, "run_times": {"this_property": ["Our DFT code, r²SCAN single point (8 atoms, 75 k-points): 9 s on 4 vCPUs (Intel Xeon Platinum 8488C).", "Our DFT code, HSE06 single point with band energies (8 atoms, 75 k-points, bands at 3 k-points): 26 s on 16 vCPUs (AMD EPYC).", "Our DFT code, r²SCAN single point with band energies (8 atoms, 5×5×5 k-mesh, bands at 4 k-points): 4 s on 4 vCPUs (AMD EPYC 9R45).", "Our DFT code, r²SCAN DFPT Γ-point phonons, permittivity and Born charges with their ground state (8 atoms, 75 k-points, 7×7×7 k-mesh for the density and further k-points of its own for the field's response): 73 s on 4 vCPUs (Intel Xeon 6975P-C).", "pydefect, finite-size charge corrections, 25 runs: 2 to 4 s each on 4 vCPUs, summing to 57 s.", "Its runs, timed or not, include those on the perfect crystal, and the semilocal search for the defect's structures."]}}